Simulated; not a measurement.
{"formula": "RuIrO4", "space_group": "Cmmm", "property": "relaxed structure and formation energy", "method": {"name": "r²SCAN", "program": "our DFT code", "known_error": "On oxides and halides in our tests, it missed measured formation enthalpies by 0.07 eV per atom and volumes by 1% on average. Its competing phases and elements may have used any of our builds. Put on one zero, their energies agreed within 0.13 meV per atom in nine of ten, but about one magnetic run in fifty ended in another state."}, "notes": ["A learned potential took the relaxation's first steps, and DFT finished it. No distortion of lower symmetry was looked for, except any that an order of spins or orbitals brings, so the crystal may be unstable against one.", "The values with spin–orbit coupling rest on a further run, with no atom moved and the spins started along c. All the others leave it out. In our tests on six compounds, our DFT code and VASP differed by 0.01 eV per atom on average in the coupling's effect on the formation energy.", "The hull is built from a list of measured and predicted phases of these elements, in the same method. Most of those were relaxed by a learned potential and then loosely by DFT, which in a few left the potential's cell as it was.", "In our tests the cohesive energies of 22 transition metals missed by 0.4 eV per atom on average, and a compound carries its elements' errors in proportion.", "The states at the Fermi level are averaged over about 0.1 eV.", "A label such as O1 counts that element's sites, in the structure's order.", "The formation energy is relative to hcp Ru, fcc Ir and O₂ molecules.", "Without a U, r²SCAN can turn an insulating oxide or halide with moments into a metal.", "The magnetic orders were compared without spin–orbit coupling, which is strong on Ru, and can change which is lowest.", "r²SCAN can give a metal moments that are too large, or that the real one lacks, and can choose the wrong order."], "values": {"formation_energy_eV_per_atom": -1.082, "energy_above_hull_meV_per_atom": 0, "cohesive_energy_eV_per_atom": 5.21, "band_gap_eV": 0.0, "states_at_fermi_level_per_eV_per_atom": 0.35, "unenhanced_sommerfeld_coefficient_mJ_per_K2_per_mol_of_atoms": 0.81, "density_g_per_cm3": 9.39, "volume_Å3_per_atom": 10.53, "magnetic_order": "antiferromagnetic", "kind_of_order_is_decided_in_this_method": true, "net_moment_μB_per_formula_unit": 0.0, "formation_energy_with_spin_orbit_eV_per_atom": -1.098, "band_gap_with_spin_orbit_eV": 0.0, "states_at_fermi_level_with_spin_orbit_per_eV_per_atom": 0.35, "dimensions_of_bonding": 3, "is_polar": false, "nearest_neighbours_Å": {"Ru–O": 1.95, "Ir–O": 1.96}, "neighbours": {"Ru": "6 O (2 at 1.95 and 4 at 1.99 Å) [RuO₆ octahedron, angles 76 to 104°]", "Ir": "6 O (2 at 1.96 and 4 at 1.99 Å) [IrO₆ octahedron, angles 76 to 104°]", "O1": "1 Ru at 1.95 Å and 2 Ir at 1.99 Å", "O2": "1 Ir at 1.96 Å and 2 Ru at 1.99 Å"}, "shortest_distances_of_other_pairs_Å": {"Ru–Ru": 3.14, "Ir–Ir": 3.14, "Ru–Ir": 3.54}, "lowest_mixture_of_other_formulas": [{"formula": "Ru2IrO6", "space_group": "P4_2/mnm", "share_of_atoms": 0.75, "formation_energy_eV_per_atom": -1.121, "structure_is_from": "our own calculations"}, {"formula": "IrO2", "space_group": "P4_2/mnm", "share_of_atoms": 0.25, "formation_energy_eV_per_atom": -0.949, "structure_is_from": "the Materials Project"}], "energy_above_that_mixture_meV_per_atom": -4}, "structure": {"cell": {"a": 6.344, "b": 6.348, "c": 3.137}, "sites": [["Ru", "2a", 0, 0, 0], ["Ir", "2c", 0.5, 0, 0.5], ["O", "4g", 0.307, 0, 0], ["O", "4j", 0, 0.1919, 0.5]], "relaxed_in": "r²SCAN", "before_relaxation": {"source": "a calculated one from the Open Quantum Materials Database", "space_group": "P2/m", "cell": {"a": 4.306, "b": 3.137, "c": 4.671, "beta": 90.13}, "sites": [["Ru", "1a", 0, 0, 0], ["Ir", "1h", 0.5, 0.5, 0.5], ["O", "2m", 0.2952, 0, 0.6825], ["O", "2n", 0.2048, 0.5, 0.1817]]}}, "notes_on_the_results": {"notes": ["The crystal's relaxation began in space group P2/m with 6 atoms in the primitive cell, and ended within 0.03 Å of the higher symmetry of space group Cmmm.", "Through its 6 O, Ru shares edges with 2 Ru, and corners with 8 Ir. Through its 6 O, Ir shares edges with 2 Ir, and corners with 8 Ru.", "Another structure of this formula, one from OQMD in space group I4_1md, lies 3 meV per atom below the crystal, which counts as a tie, and has nearly the same volume."]}, "run_times": {"relaxation_and_ground_state": ["The learned potential PET-MAD, first guess at the structure, which DFT may not use (6 atoms): 14 s on 4 vCPUs (AMD EPYC).", "Our DFT code, r²SCAN single point, 5 runs (6 atoms): from 6 s (432 k-points, light settings) to 13 s (432 k-points, spin-polarised, light settings) on 4 vCPUs, summing to 44 s.", "Our DFT code, r²SCAN single point, 8 runs (spin-polarised): from 6 s (12 atoms, 216 k-points, light settings) to 19 s (12 atoms, 672 k-points) on 16 vCPUs (AMD EPYC), summing to 71 s.", "Our DFT code, r²SCAN relaxation, 6 runs: from 9 s (6 atoms, 560 k-points, 8 steps) to 27 s (6 atoms, 1,344 k-points, spin-polarised, 6 steps) on 16 vCPUs (AMD EPYC), summing to 96 s.", "Our DFT code, r²SCAN single point with band energies (12 atoms, 672 k-points, bands at 476 k-points, spin-polarised): 26 s on 16 vCPUs (AMD EPYC).", "Our DFT code, r²SCAN single point with density of states (12 atoms, 189 k-points, 1,512-point k-mesh for the density of states, spin-polarised): 19 s on 16 vCPUs (AMD EPYC).", "Our DFT code, r²SCAN+SOC single point with density of states (12 atoms, 189 k-points, 1,512-point k-mesh for the density of states): 2.0 min on 16 vCPUs (AMD EPYC).", "Together these used 93 vCPU-minutes."]}}